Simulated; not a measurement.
{"formula": "LaPdIn4", "space_group": "Cmcm", "property": "orbital make-up of the electronic states", "method": {"name": "r²SCAN, with Löwdin's projections of the states", "program": "our DFT code", "known_error": "In our tests on 61 crystals, our DFT code and VASP agreed within 0.05 eV on a centre and 1 point on a share nine times in ten, but another choice of orbitals often changes a share by 10 to 60% of itself, and typically moves a centre by 0.1 eV, or by 0.3 for an early metal's d and 0.7 for a metal's p."}, "notes": ["Our DFT code projects the states on free atoms' orbitals, made orthogonal by Löwdin's method, and our own script averages over energy, so counts and shares are approximate.", "A shell's centre is the mean energy of the middle 80% of its filled states, over all its element's atoms, and its marks are the means around their 10% and 90% points. Its count includes its share of the bonds, so a formally empty shell has one too.", "Energies are from the Fermi level, and states are counted down to −12 eV, or −17 for La 5d, In 5s and In 5p. A shell may have gaps between its marks, so its centre is a mean and needn't be a level. Weight in a distant band can pull a mark far out, and the centre too.", "Densities of states are of both spins, and are converged to about 5%, except beside narrow peaks and in dips. Those at the Fermi level are averaged over about 0.1 eV, so beside a steep edge they take in its tail.", "The rest of the states lies in shells that aren't named, such as most elements' outer s, or in no orbital, as between the atoms. Most metals' empty p shells aren't projected on, so their neighbours' counts and shares take in part of that weight.", "The d shell of La is wide enough to take in part of the neighbours' states, so its weight in the filled states and at the Fermi level can be too high.", "The f shell of La is empty in the free atom, so its count is mixed in from other states, and its weight in the filled states and at the Fermi level depends much on the projection.", "These states are calculated without spin–orbit coupling, which would split In 5p."], "structure": {"cell": {"a": 4.593, "b": 17.072, "c": 7.385}, "sites": [["La", "4c", 0, 0.3809, 0.25], ["Pd", "4c", 0, 0.725, 0.25], ["In", "4a", 0, 0, 0], ["In", "4c", 0, 0.5699, 0.25], ["In", "8f", 0, 0.1844, 0.05]], "relaxed_in": "r²SCAN", "starting_structure": "a calculated one from the Open Quantum Materials Database"}, "values": {"filled_shells": {"La 5d": {"electrons_per_atom": 2.2, "centre_eV": -2.28, "lower_mark_eV": -6.1, "upper_mark_eV": -0.4}, "La 4f": {"electrons_per_atom": 0.2, "centre_eV": -1.28, "lower_mark_eV": -4.1, "upper_mark_eV": -0.1}, "Pd 4d": {"electrons_per_atom": 9.3, "centre_eV": -3.52, "lower_mark_eV": -4.7, "upper_mark_eV": -2.3}, "In 5s": {"electrons_per_atom": 1.1, "centre_eV": -5.62, "lower_mark_eV": -8.4, "upper_mark_eV": -1.9}, "In 5p": {"electrons_per_atom": 2.0, "centre_eV": -3.02, "lower_mark_eV": -7.1, "upper_mark_eV": -0.7}}, "states_at_the_fermi_level_per_eV_per_atom": 0.32, "mean_states_per_eV_per_atom_in_ranges_from_the_fermi_level": {"−1.5 to 0 eV": 0.47, "−0.3 to 0 eV": 0.36, "0 to 0.3 eV": 0.33, "0 to 1.5 eV": 0.51}, "shares_at_the_fermi_level_percent": {"In 5p": 47, "La 5d": 26, "In 5s": 11, "Pd 4d": 7, "La 4f": 5, "the rest": 4}, "states_at_the_fermi_level_per_eV_per_atom_of_its_element": {"La 5d": 0.49, "La 4f": 0.1, "Pd 4d": 0.14, "In 5s": 0.054, "In 5p": 0.23}}, "ground_state": {"method": "r²SCAN", "program": "our DFT code", "energy_above_hull_meV_per_atom": 0, "magnetic_order": "none"}, "notes_on_the_results": {"notes": ["Within 1.5 eV of the Fermi level the density of states, per eV and atom and averaged over about 0.1 eV, is highest (0.86) at the upper end of that range. Within 1.5 eV of the Fermi level it is lowest (0.31) at +0.05 eV."]}, "run_times": {"this_property": ["Our DFT code, r²SCAN single point with density of states (12 atoms, 320 k-points, 2,025-point k-mesh for the density of states): 52 s on 16 vCPUs (AMD EPYC)."]}}